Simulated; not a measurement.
{"material": "PtTeSe on PdS₂", "family": "stacked monolayers of transition-metal dichalcogenides", "design": {"first": "PdS2", "second": "PtTeSe"}, "what": "The band offsets of one monolayer on another. The barrier for an electron is the second sheet's conduction edge less the first's, and for a hole the first's valence edge less the second's. Where a sheet's two faces are of different elements, the one named last faces the other sheet. A polar sheet's free structure may be given either way up. No sheet's stability was tested. Structures are Cartesian, in Å.", "method": "The programs are VASP 6.6.1 (our patched build r9) and our DFT code, both without spin polarisation. Each free sheet is relaxed in r²SCAN+rVV10 in VASP, within its structure type, after a rough relaxation in PBEsol. Its band edges against the vacuum are from HSE06 in VASP, plus a shift by spin–orbit coupling. Its r²SCAN edges, which are given for comparison, are also VASP's, without the coupling. For PdS₂, the spin–orbit shift is from r²SCAN in VASP. For PtTeSe, the spin–orbit shift is from r²SCAN in VASP. The rise in the vacuum level across PtTeSe is from HSE06 in VASP, without the coupling. A slightly strained common cell gives the spacing, the binding and the dipole that joining makes, which is added to the offsets. The stack is relaxed in r²SCAN+rVV10 in VASP, with no dipole correction, and then in our DFT code, with a dipole correction, to forces of 0.03 eV/Å. Its binding and dipole are from single points in r²SCAN+rVV10 in our DFT code, with a dipole correction and without spin–orbit coupling. The common cell stands for a twisted or incommensurate stack, on which the spacing and binding depend. The sheets' mixing of states and screening of each other are left out, as are excitons, and an alloy is one ordered cell. The check against measurements used only VASP, with spin–orbit shifts from r²SCAN, so the steps in our DFT code are untested against measurement.", "check_against_measurements": {"summary": "Five measured barriers for electrons, all between dichalcogenides of Mo, W or Pt, were missed by 0.07 eV on average, and the difference between two that share a sheet by 0.13 eV, against 0.29 for predicting no change. Three are differences of excitons' energies that neglect their binding, so are probably too small (Baranowski 2017, Catanzaro 2023, Zhao 2024), one is converted from a valence offset (Li 2021, with Goryca 2019's gaps), and the only one from tunnelling spectra was missed by 0.26 eV (Zhang 2025). No polar sheet, no sheet of Zr, Hf or Pd, and no gap or binding energy was checked.", "properties": {"barrier for electrons": {"bar": "missed, with only five measured junctions and four independent changes, where it asks for six of each (their error in a change was 0.13 eV, against 0.29 for predicting none)", "least_change_taken_as_resolved": "0.3 eV"}}, "failed": {"barrier for holes": "an error in a change of 1.12 eV, against a bar of 0.35 and 1.07 for predicting no change, mostly through three doubtful measurements among nine"}}, "caution": "Some of these results are doubtful; see the notes after them.", "first": {"name": "PdS2", "formula": "PdS2", "structure_type": "pentagons, like PdSe₂", "edges_against_the_facing_vacuum_eV": {"r2SCAN": {"valence": -5.717, "conduction": -4.298}, "HSE06": {"valence": -6.219, "conduction": -3.982}, "HSE06_with_spin_orbit_shift": {"valence": -6.212, "conduction": -3.998}}, "edges_in_this_cell's_zone": ["0.41 Å⁻¹ from Γ", "0.81 Å⁻¹ from Γ"], "gap_eV": 2.214, "least_direct_gap_eV": 2.674, "vacuum_rise_from_far_to_facing_side_eV": -0.0, "before_relaxing": {"symbols": ["Pd", "Pd", "S", "S", "S", "S"], "cell": [[5.4168, 0.0, 0.0], [0.0, 5.5388, 0.0], [0.0, 0.0, 15.3176]], "positions": [[0.0, 0.0, 7.6588], [2.7084, 2.7694, 7.6588], [2.112552, -0.636962, 7.0], [-2.112552, 0.636962, 8.3176], [0.595848, 2.132438, 7.0], [-0.595848, -2.132438, 8.3176]]}, "relaxed": {"symbols": ["Pd", "Pd", "S", "S", "S", "S"], "cell": [[5.40475, 0.0, 0.0], [0.0, 5.522563, 0.0], [0.0, 0.0, 15.2937]], "positions": [[0.0, 0.0, 7.64685], [2.702375, 2.761282, 7.64685], [2.150235, 4.914822, 7.0], [3.254515, 0.607741, 8.2937], [0.55214, 2.15354, 7.0], [4.85261, 3.369023, 8.2937]]}}, "second": {"name": "PtTeSe", "formula": "PtTeSe", "structure_type": "octahedra, like CdI₂", "edges_against_the_facing_vacuum_eV": {"r2SCAN": {"valence": -5.848, "conduction": -4.722}, "HSE06": {"valence": -5.997, "conduction": -4.565}, "HSE06_with_spin_orbit_shift": {"valence": -5.727, "conduction": -4.596}}, "edges_in_this_cell's_zone": ["Γ", "0.82 Å⁻¹ from Γ"], "gap_eV": 1.131, "least_direct_gap_eV": 1.656, "vacuum_rise_from_far_to_facing_side_eV": 0.883, "before_relaxing": {"symbols": ["Se", "Pt", "Te"], "cell": [[3.6608, 0.0, 0.0], [-1.8304, 3.170346, 0.0], [0.0, 0.0, 17.188142]], "positions": [[-0.0, 2.113564, 7.0], [0.0, 0.0, 8.444454], [1.8304, 1.056782, 10.188142]]}, "relaxed": {"symbols": ["Se", "Pt", "Te"], "cell": [[3.832608, 0.0, 0.0], [-1.916304, 3.319136, 0.0], [0.0, 0.0, 16.727501]], "positions": [[-0.0, 2.212757, 7.0], [-0.0, 0.0, 8.309944], [1.916304, 1.106379, 9.727501]]}}, "alignment": "type I, with both carriers lowest in PtTeSe", "barriers_from_first_into_second_eV": {"electron": -0.456, "hole": -0.627}, "stack": {"principal_strains": [[0.0171, -0.0053], [0.0054, -0.0163]], "spacing_A": 2.997, "rigid_binding_meV_per_A2": 18.31, "rise_of_second_sheet_by_the_dipole_eV": 0.142, "before_relaxing": {"symbols": ["Pd", "Pd", "S", "S", "S", "S", "Pd", "Pd", "S", "S", "S", "S", "Pd", "Pd", "S", "S", "S", "S", "Pd", "Pd", "S", "S", "S", "S", "Pd", "Pd", "S", "S", "S", "S", "Se", "Pt", "Te", "Se", "Pt", "Te", "Se", "Pt", "Te", "Se", "Pt", "Te", "Se", "Pt", "Te", "Se", "Pt", "Te", "Se", "Pt", "Te", "Se", "Pt", "Te", "Se", "Pt", "Te", "Se", "Pt", "Te", "Se", "Pt", "Te", "Se", "Pt", "Te"], "cell": [[7.696284, 0.0, 0.0], [3.63905, 19.617595, 0.0], [0.0, 0.0, 21.360201]], "positions": [[7.529011, 15.694076, 7.64685], [7.570829, 11.770557, 7.64685], [9.476578, 10.641389, 7.0], [5.665079, 12.899726, 8.2937], [8.657065, 13.763268, 7.0], [6.484593, 9.777846, 8.2937], [3.722687, 11.770557, 7.64685], [3.764506, 7.847038, 7.64685], [5.670255, 6.71787, 7.0], [1.858756, 8.976207, 8.2937], [4.850741, 9.839749, 7.0], [2.678269, 5.854327, 8.2937], [7.612647, 7.847038, 7.64685], [7.654466, 3.923519, 7.64685], [1.863931, 2.794351, 7.0], [5.748716, 5.052687, 8.2937], [8.740701, 5.91623, 7.0], [6.56823, 1.930808, 8.2937], [3.806324, 3.923519, 7.64685], [3.848142, -0.0, 7.64685], [9.392942, 18.488427, 7.0], [1.942392, 1.129168, 8.2937], [4.934378, 1.992711, 7.0], [6.400956, 17.624884, 8.2937], [0.0, 0.0, 7.64685], [3.680869, 15.694076, 7.64685], [5.586618, 14.564908, 7.0], [9.471403, 16.823245, 8.2937], [4.767105, 17.686787, 7.0], [2.594633, 13.701365, 8.2937], [7.843657, 15.42813, 11.6327], [5.90797, 16.517996, 12.942644], [5.931203, 14.338263, 14.360201], [3.995515, 15.42813, 11.6327], [9.756112, 16.517996, 12.942644], [9.779344, 14.338263, 14.360201], [5.954434, 12.158531, 11.6327], [4.018748, 13.248397, 12.942644], [4.04198, 11.068664, 14.360201], [9.802576, 12.158531, 11.6327], [7.866889, 13.248397, 12.942644], [7.890122, 11.068664, 14.360201], [4.065212, 8.888931, 11.6327], [2.129525, 9.978798, 12.942644], [2.152758, 7.799065, 14.360201], [7.913354, 8.888931, 11.6327], [5.977667, 9.978798, 12.942644], [6.0009, 7.799065, 14.360201], [6.024132, 5.619332, 11.6327], [4.088445, 6.709198, 12.942644], [4.111677, 4.529465, 14.360201], [2.17599, 5.619332, 11.6327], [7.936587, 6.709198, 12.942644], [7.959819, 4.529465, 14.360201], [4.134909, 2.349733, 11.6327], [2.199222, 3.439599, 12.942644], [2.222455, 1.259866, 14.360201], [7.983051, 2.349733, 11.6327], [6.047364, 3.439599, 12.942644], [6.070597, 1.259866, 14.360201], [5.884737, 18.697729, 11.6327], [0.31, 0.17, 12.942644], [3.972283, 17.607862, 14.360201], [9.732879, 18.697729, 11.6327], [4.158142, 0.17, 12.942644], [7.820425, 17.607862, 14.360201]]}, "relaxed": {"symbols": ["Pd", "Pd", "S", "S", "S", "S", "Pd", "Pd", "S", "S", "S", "S", "Pd", "Pd", "S", "S", "S", "S", "Pd", "Pd", "S", "S", "S", "S", "Pd", "Pd", "S", "S", "S", "S", "Se", "Pt", "Te", "Se", "Pt", "Te", "Se", "Pt", "Te", "Se", "Pt", "Te", "Se", "Pt", "Te", "Se", "Pt", "Te", "Se", "Pt", "Te", "Se", "Pt", "Te", "Se", "Pt", "Te", "Se", "Pt", "Te", "Se", "Pt", "Te", "Se", "Pt", "Te"], "cell": [[7.696284, 0.0, 0.0], [3.63905, 19.617595, 0.0], [0.0, 0.0, 21.278846]], "positions": [[7.658415, 15.487851, 7.674939], [7.696952, 11.590004, 7.906334], [9.607586, 10.440387, 7.321559], [5.782883, 12.791069, 8.402332], [8.76274, 13.520863, 7.122081], [6.614626, 9.616205, 8.589293], [3.845556, 11.596601, 7.893608], [3.896828, 7.656147, 7.903322], [5.813156, 6.567718, 7.227517], [1.988897, 8.762783, 8.587138], [4.961636, 9.653229, 7.307541], [2.844783, 5.63517, 8.387832], [7.735076, 7.66214, 7.950326], [7.782909, 3.730667, 7.782561], [1.979703, 2.601094, 7.100523], [5.85251, 4.815513, 8.385113], [8.826008, 5.744581, 7.208259], [6.684779, 1.74303, 8.3719], [3.928047, 3.706893, 7.722095], [7.615422, 19.426255, 7.73441], [9.529904, 18.325183, 7.056498], [2.0658, 0.940375, 8.401412], [5.038837, 1.778953, 7.074994], [6.557548, 17.422332, 8.289729], [11.456643, 19.427697, 7.767586], [3.822449, 15.523659, 7.68911], [5.716292, 14.376997, 7.014665], [9.589454, 16.632699, 8.293579], [4.875339, 17.513815, 7.06149], [2.737138, 13.571612, 8.376544], [7.727115, 15.489177, 11.212295], [5.80488, 16.655032, 12.488211], [5.834386, 14.537757, 14.029752], [3.904735, 15.508648, 11.206577], [9.654252, 16.66074, 12.4605], [9.686868, 14.551984, 14.012473], [5.846039, 12.173361, 11.49459], [3.914726, 13.379746, 12.672588], [3.944837, 11.308426, 14.30287], [9.685728, 12.192593, 11.45637], [7.764167, 13.374904, 12.685023], [7.806678, 11.297641, 14.311897], [3.968186, 9.053864, 11.650863], [2.03092, 10.132558, 12.944101], [2.063651, 7.951095, 14.436129], [7.803494, 9.039067, 11.689738], [5.875857, 10.124809, 12.969902], [5.881726, 7.934221, 14.448329], [5.918723, 5.91845, 11.59452], [3.977151, 6.885263, 12.958302], [4.02935, 4.5952, 14.231655], [2.029907, 5.898897, 11.609], [7.82539, 6.880428, 12.999296], [7.861541, 4.573123, 14.24339], [4.022486, 2.633895, 11.29789], [2.100765, 3.616883, 12.726878], [2.131445, 1.329577, 13.982906], [7.895707, 2.633573, 11.328161], [5.944879, 3.623399, 12.700025], [5.955919, 1.345577, 13.970792], [5.743188, 18.874344, 11.183182], [0.198286, 0.342206, 12.506715], [3.869374, 17.744172, 13.884544], [9.623764, 18.88768, 11.141535], [4.048057, 0.339609, 12.480218], [7.735786, 17.751219, 13.876519]]}}, "notes_on_the_results": {"warnings": ["In this cell PdS₂ ripples by 0.3 Å from crest to trough, in r²SCAN+rVV10. The spacing is between the faces' mean heights, and the binding is against the sheets held in that shape.", "In this cell PtTeSe ripples by 0.6 Å from crest to trough, in r²SCAN+rVV10. The spacing is between the faces' mean heights, and the binding is against the sheets held in that shape."]}, "run_times": ["relaxation in r²SCAN+rVV10, in our DFT code (66 atoms): 268 s on 16 vCPUs (Intel Xeon).", "single point in r²SCAN+rVV10, in our DFT code (66 atoms): 52 s on 16 vCPUs (AMD EPYC).", "single point in r²SCAN+rVV10, in our DFT code, 2 runs (30 to 36 atoms): 28 to 51 s each on 8 vCPUs (AMD EPYC)."]}